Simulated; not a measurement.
{"formula": "NaLi2InBr6", "space_group": "R3", "property": "relaxed structure and formation energy", "method": {"name": "r²SCAN+rVV10", "program": "dft"}, "notes": ["A learned potential took the relaxation's first steps, and DFT finished it. No distortion of lower symmetry was looked for, except any that an order of spins or orbitals brings, so the crystal may be unstable against one.", "The hull is built from a list of measured and predicted phases of these elements, in the same method. Most of those were relaxed by a learned potential and then loosely by DFT, which in a few left the potential's cell as it was.", "A label such as Li1 counts that element's sites, in the structure's order.", "The formation energy is relative to bcc Na, bcc Li, fcc In and solid Br₂.", "Our list of phases has no other structure of this formula, so none was compared.", "The gap of a halide in r²SCAN+rVV10 is typically 25 to 35% too narrow, by our tests."], "values": {"formation_energy_eV_per_atom": -1.437, "energy_above_hull_meV_per_atom": 20, "cohesive_energy_eV_per_atom": 3.03, "band_gap_eV": 3.22, "gap_is_direct": false, "least_direct_gap_eV": 3.25, "density_g_per_cm3": 4.06, "volume_Å3_per_atom": 25.82, "magnetic_order": "none", "dimensions_of_bonding": 3, "is_polar": true, "nearest_neighbours_Å": {"Li–Br": 2.65, "In–Br": 2.68, "Na–Br": 2.84}, "neighbours": {"Na": "6 Br (3 at 2.84 and 3 at 2.98 Å) [NaBr₆ octahedron, angles 82 to 101°]", "Li1": "6 Br (3 at 2.65 and 3 at 2.81 Å) [LiBr₆ octahedron, angles 85 to 95°]", "Li2": "6 Br (3 at 2.70 and 3 at 2.83 Å) [LiBr₆ octahedron, angles 81 to 96°]", "In": "6 Br (3 at 2.68 and 3 at 2.70 Å) [InBr₆ octahedron, angles 85 to 95°]", "Br1": "1 In at 2.68 Å, 2 Li at 2.70 and 2.81 Å and 1 Na at 2.98 Å", "Br2": "2 Li at 2.65 and 2.83 Å, 1 In at 2.70 Å and 1 Na at 2.84 Å"}, "shortest_distances_of_other_pairs_Å": {"Li–In": 3.57, "Na–Li": 3.64}, "lowest_mixture_of_other_formulas": [{"formula": "InBr3", "space_group": "C2/m", "share_of_atoms": 0.4, "formation_energy_eV_per_atom": -1.007, "structure_is_from": "the Materials Project"}, {"formula": "LiBr", "space_group": "Fm-3m", "share_of_atoms": 0.4, "formation_energy_eV_per_atom": -1.736, "structure_is_from": "the Materials Project"}, {"formula": "NaBr", "space_group": "Fm-3m", "share_of_atoms": 0.2, "formation_energy_eV_per_atom": -1.8, "structure_is_from": "the Materials Project"}], "energy_above_that_mixture_meV_per_atom": 20}, "structure": {"cell": {"a": 6.86, "c": 19.002}, "sites": [["Na", "3a", 0, 0, 0], ["Li", "3a", 0, 0, 0.1916], ["Li", "3a", 0, 0, 0.6973], ["In", "3a", 0, 0, 0.5096], ["Br", "9b", 0.0037, 0.341, 0.7695], ["Br", "9b", 0.0403, 0.6945, 0.2651]], "relaxed_in": "r²SCAN+rVV10", "before_relaxation": {"source": "a calculated one from the Alexandria database", "space_group": "R3", "cell": {"a": 7.005, "c": 19.326}, "sites": [["Na", "3a", 0, 0, 0], ["Li", "3a", 0, 0, 0.1946], ["Li", "3a", 0, 0, 0.7005], ["In", "3a", 0, 0, 0.512], ["Br", "9b", 0.0041, 0.3428, 0.7733], ["Br", "9b", 0.047, 0.6988, 0.2683]]}}, "notes_on_the_results": {"notes": ["Through its 6 Br, Na shares a face with 1 Li, edges with 3 Li, and corners with 3 Li and 6 In. Through its 6 Br, Li1 shares a face with 1 Na, edges with 3 In, and corners with 3 Na and 6 Li (Li–Br–Li 130 to 140°). Through its 6 Br, Li2 shares a face with 1 In, edges with 3 Na, and corners with 6 Li (Li–Br–Li 130 to 140°) and 3 In. Through its 6 Br, In shares a face with 1 Li, edges with 3 Li, and corners with 6 Na and 3 Li.", "No moments survive from a start with parallel spins.", "The band gap is indirect, from a point near k = (0.27, −0.12, 0.1) to Γ. At their nearest, the two edges' k-points lie 0.25 Å⁻¹ apart. The least direct gap lies at Γ. Here k is in the reciprocal axes of the conventional cell."], "on_the_method": {"known_error": "On compounds with a large volume per atom in our tests, it missed measured formation enthalpies by 0.06 eV per atom and volumes by 1.7% on average. Its competing phases and elements may have used any of our builds. Put on one zero, their energies agreed within 0.13 meV per atom in nine of ten, but about one magnetic run in fifty ended in another state."}}, "run_times": {"relaxation_and_ground_state": ["The learned potential PET-MAD, first guess at the structure, which DFT may not use (10 atoms): 17 s on 4 vCPUs (AMD EPYC).", "r²SCAN+rVV10 single point, 2 runs (10 atoms): 17 s (50 k-points, spin-polarised) and 26 s (196 k-points) on 4 vCPUs (Intel Xeon).", "r²SCAN+rVV10 relaxation (10 atoms, 50 k-points, 5 steps): 9 s on 16 vCPUs (Intel Xeon).", "r²SCAN+rVV10 single point with band energies, 3 runs (10 atoms, 50 k-points): from 14 s (bands at 18 k-points) to 24 s (bands at 41 k-points) on 4 vCPUs (Intel Xeon), summing to 54 s.", "Together these used 10 vCPU-minutes."]}}